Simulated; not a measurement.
{"formula": "TaO2", "space_group": "I4_1/a", "property": "vacancy", "of": {"defect": "O vacancy", "site": ["O", "16f", 0.102, 0.4019, 0.0077], "charge": 0}, "method": {"name": "r²SCAN supercell, relaxed in a fixed cell", "program": "dft", "known_error": "In 25 pure metals the vacancy's energy was 0.3 eV from the measured one on average and up to 1.1 eV off, and O's in twelve oxides 0.8 eV and up to 1.9; no alloy or metallic compound was checked, and of magnetic compounds only two oxides, whose O vacancies were 0.3 and 0.9 eV too high."}, "notes": ["It is in a supercell of 96 atoms that repeats every 11.4 Å.", "In the compound the chemical potential of O is at most its element's, and wherever it is lower, the vacancy costs less by as much.", "Only the neutral defect was calculated, though in a crystal with a gap a charged one may cost less.", "An element's sites are numbered in the order in which the structure lists them.", "The values leave out spin–orbit coupling."], "caution": "The crystal's structure or ground state is in some doubt; see the notes after the results.", "structure": {"origin_choice": 2, "cell": {"a": 9.696, "c": 5.95}, "sites": [["Ta", "16f", 0.0107, 0.0064, 0.2749], ["O", "16f", 0.102, 0.4019, 0.0077], ["O", "16f", 0.1099, 0.3844, 0.4852]], "relaxed_in": "r²SCAN", "starting_structure": "a guess, made by putting other elements into another crystal's structure, and relaxing or resizing it with learned potentials"}, "values": {"formation_energy_with_its_atom_put_in_its_element_eV": 6.16, "the_same_with_no_atom_moved_eV": 6.84, "element_as": "O₂ molecules", "change_of_net_moment_muB": 0.0}, "ground_state": {"method": "r²SCAN", "program": "dft", "energy_above_hull_meV_per_atom": 40, "magnetic_order": "none"}, "notes_on_the_results": {"notes": ["Of the sites that DFT relaxed, the cheapest is O1.", "Relaxing moves the nearest atoms: 3 Ta by 0.05 to 0.46 Å inwards. The only distance that shortens by 0.4 Å or more, to under 3.6 Å, is Ta–Ta, from 3.60 to 3.09 Å.", "The crystal's gap in r²SCAN is 0.43 eV, and the vacancy leaves no level deep in it, and no free electrons or holes. Its filled levels lie in the valence band or near it, so any electrons that it frees lie that low, which doesn't rule out a deep donor.", "A learned potential (PET-OMat) gave DFT its first guesses, and found no other low minimum by pushing the atoms around this vacancy. From the undistorted crystal, DFT reached the same energy. Also relaxed: O2, 0.07 eV higher (its largest move is Ta's 0.16 Å).", "The remaining notes are on the crystal's structure and ground state.", "In r²SCAN, a gap as narrow as this crystal's is often half the real one, or less."]}, "run_times": {"this_property": ["The learned potential PET-OMat, relaxations of a supercell with a vacancy (95 atoms, 2 defect positions): 85 s on 16 vCPUs (AMD EPYC).", "r²SCAN relaxation in a fixed cell, 4 runs (2×2×2 k-mesh): from 39 s (96 atoms, 7 steps) to 65 s (95 atoms, 12 steps) on 16 vCPUs (AMD EPYC), summing to 3.4 min.", "r²SCAN single point, 11 runs: from 20 s (24 atoms, 128 k-points) to 89 s (95 atoms, 32 k-points) on 16 vCPUs (AMD EPYC), summing to 10 min.", "r²SCAN single point (24 atoms, 32 k-points): 8 s on 4 vCPUs (AMD EPYC).", "Together these used 4.0 vCPU-hours.", "Its runs, timed or not, include those on the perfect crystal, but not any shared ones behind its element's energy."]}}